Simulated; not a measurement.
{"formula": "Hf2Ti4C3S3", "space_group": "C2/c", "property": "plasma frequency and Fermi velocity", "method": {"name": "r²SCAN", "program": "The DFT code and BoltzTraP2 26.3.1", "known_error": "In our tests on 28 metals, its plasma frequencies missed the measured ones by 13% in the median and were mostly too high, most of all in the magnets Fe and FeSn, at 1.7 and 2.6 times the measured."}, "notes": ["BoltzTraP2 interpolated the bands from 3944 irreducible k-points. The sums over the Fermi surface are at 300 K, without spin–orbit coupling. The plasma frequency is Drude's, unscreened. All electrons are taken to have one mean free path λ, which isn't calculated. Correlations that make electrons heavier are left out."], "values": {"plasma_frequency_eV": 2.54, "rms_fermi_velocity_1e5_m_per_s": 3.84, "resistivity_times_mean_free_path_1e-16_ohm_m2": 32.4, "lowest_plasma_frequency_eV": 1.84, "highest_plasma_frequency_eV": 2.83, "resistivity_times_mean_free_path_along_best_axis_1e-16_ohm_m2": 26.3, "resistivity_times_mean_free_path_along_worst_axis_1e-16_ohm_m2": 56.7}, "structure": {"cell": {"a": 9.808, "b": 5.661, "c": 11.981, "beta": 105.81}, "sites": [["Hf", "8f", 0.0491, 0.0832, 0.8967], ["Ti", "8f", 0.1157, 0.4176, 0.0965], ["Ti", "8f", 0.2175, 0.4164, 0.4034], ["C", "4c", 0.25, 0.25, 0], ["C", "8f", 0.0851, 0.2556, 0.5], ["S", "4e", 0, 0.5701, 0.25], ["S", "8f", 0.1734, 0.0901, 0.2503]], "relaxed_in": "r²SCAN", "starting_structure": "a calculated one from the Open Quantum Materials Database"}, "ground_state": {"method": "r²SCAN", "program": "dft", "energy_above_hull_meV_per_atom": 17, "magnetic_order": "none"}, "notes_on_the_results": {"notes": ["The plasma frequency is 2.83 eV along a, 2.82 along b and 1.84 normal to the ab plane, with a root mean square of 2.54. On their own k-mesh, these sums have 0.22 states per eV and atom at the Fermi level.", "The resistivity times λ is 26.3 × 10⁻¹⁶ Ω m² along a, 27.0 along b and 56.7 normal to the ab plane, with a harmonic mean of 32.4."]}, "run_times": {"this_property": ["r²SCAN single point with band energies, 13 runs (24 atoms, 144 k-points): from 17 s (bands at 69 k-points) to 3.1 min (bands at 320 k-points) on 16 vCPUs, summing to 16 min.", "BoltzTraP2, band interpolation and Boltzmann transport, 4 runs (24 atoms, 11 bands): from 4 s (69 irreducible k-points) to 17 s (1,392 irreducible k-points) on 4 vCPUs (AMD EPYC), summing to 33 s.", "BoltzTraP2, band interpolation and Boltzmann transport (24 atoms, 11 bands, 3,944 irreducible k-points): 35 s on 32 vCPUs (AMD EPYC).", "Together these used 4.7 vCPU-hours."]}}